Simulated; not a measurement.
{"formula": "FeSe2O5", "space_group": "C2/c", "property": "Bader charges", "method": {"name": "r²SCAN+U (U = 2.5 eV on Fe), with Bader's analysis of the density", "program": "our DFT code", "known_error": "In our tests on over 100 crystals, our DFT code's and VASP's mean charges of an element differed by 0.01 e in the median, and by about 0.3 e at most, in perchlorates, where our DFT code's match a calculation with all the electrons."}, "notes": ["Sites are numbered by element in the order of the structure's list, and are given only where an element's atoms differ by 0.05 e or more.", "A Bader charge is not an oxidation state: in a salt it's usually smaller, and in an alloy it also counts how the atoms share the space.", "Our own script averages the atoms' charges, and gives any maximum of the density on a bond between two like atoms of a non-metal or metalloid to those atoms.", "The remaining notes are on the crystal's structure and ground state.", "In our tests on oxides, the gap in r²SCAN with a U missed measured ones by 0.5 eV on average, and was about as often too wide as too narrow.", "r²SCAN+U can choose the wrong magnetic order, or give one to a crystal that really has none."], "values": {"mean_charges_e": {"Fe": 1.56, "Se": 2.08, "O": -1.15}, "charges_of_unlike_sites_e": {"O1": -1.08, "O2": -1.18, "O3": -1.15}, "mean_basin_volumes_Å3": {"Fe": 9.8, "Se": 14.9, "O": 14.2}}, "structure": {"cell": {"a": 7.942, "b": 10.76, "c": 5.896, "beta": 118.52}, "sites": [["Fe", "4e", 0, 0.0759, 0.25], ["Se", "8f", 0.1489, 0.3561, 0.1236], ["O", "4e", 0, 0.4234, 0.25], ["O", "8f", 0.1484, 0.0686, 0.6702], ["O", "8f", 0.188, 0.2113, 0.235]], "relaxed_in": "r²SCAN+U (U = 2.5 eV on Fe)", "starting_structure": "a guess, made by putting other elements into another crystal's structure, and relaxing or resizing it with learned potentials"}, "ground_state": {"method": "r²SCAN+U", "program": "our DFT code", "energy_above_hull_meV_per_atom": 40, "magnetic_order": "antiferromagnetic"}, "run_times": {"this_property": ["Our DFT code, r²SCAN+U single point with Bader charges (32 atoms, 90 k-points, spin-polarised): 65 s on 16 vCPUs (AMD EPYC)."]}}